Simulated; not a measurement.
{"film": "amorphous In–Ga–Zn oxide (In:Ga:Zn = 1:2:1)", "defect": "one H in an oxygen vacancy", "method": "Plane-wave PAW DFT in VASP 6.6.1, with the potentials In_d, Ga_d_GW, Zn, O and H, at 450 eV, in a periodic amorphous cell of about 72 metal atoms, made self-consistent at the one k-point (¼, ¼, ¼). Each run begins with a rough one in PBEsol, which in a charged cell gives a BRMIX warning, as it starts from neutral atoms. Every run is a single point at a structure that r²SCAN relaxed in our DFT code, in a cell that a learned potential had quenched. A defect's structure is a minimum from a search about one site. It needn't be the lowest there, nor its charge the stable one. The cell has one defect for about 100 O, and a uniform background cancels any charge. Its O are matched to the perfect film's by the least movement, which also names any vacant site, and a distance from the defect is from the nearest of that site and its H. r²SCAN and LAK are meta-GGAs, and HSE06 is a screened hybrid. A quadrupole coupling, as NMR sees it, is C_Q = eQV_zz/h, where V_zz is the largest principal value in size of the electric field gradient at the nucleus, with the atoms at rest and no spin. η is that tensor's asymmetry, from 0 to 1, and near 1 the sign of C_Q means little. Q is 2.85783 for ²H, −25.58 for ¹⁷O, 772 for ¹¹⁵In, 107 for ⁷¹Ga and 122 for ⁶⁷Zn, in mb (Pyykkö, Mol. Phys. 116, 1328, 2018), the last good to 8%. The cores are frozen, so their polarisation is left out. The atoms described are any H, any hydroxyl's O, the nearest metal to any H on metal and, where electrons are trapped, the nearby metal or pair of metals whose spheres gain most s electrons in r²SCAN. Beside an H, those must also match the metals that hold the electrons in our DFT code. If that leaves no O or no metal, the most changed one is added, which is that within 4 Å whose 1s level the defect moves most, up or down. In, Ga and Zn count as bonded to O within 2.65, 2.35 and 2.5 Å, and to H within 2.45, 2.2 and 2.25, and H to O within 1.3.", "film's_making": "The film is modelled by 8 cubic, periodic and stoichiometric cells of 171 atoms, with no surface and no hydrogen of their own. A learned potential cooled each from a melt, at 10 K/ps from 1,900 to 700 K, at no pressure. r²SCAN relaxed the cells to zero pressure, though a cube keeps a shear stress of about 1 GPa, and aged them: it put a vacancy (neutral, and +2) or a proton at each O, or a hydride beside each metal atom, relaxed, undid that and relaxed again, and kept any form that was over 0.04 eV lower with no O–O or metal–metal bond. A wider search can still find lower ones. A sputtered or ALD film isn't made so, and its structure may differ.", "known_errors": "Against PySCF's r²SCAN with all electrons in 11 small molecules, the gradients at In, Ga and Zn were on average 10 to 12% too small with the usual potentials, and 2 to 4% with semicore ones, which free the next s and p shells. With either they were about 4% too small at O, and 3% too large at H. In four cells of amorphous InGaZnO₄, semicore potentials raised In's by 10%, Ga's by 9% and Zn's by 4%. No value here is corrected for that. In five defects' cells with the usual potentials, a cutoff of 600 eV or four k-points moved an element's in r²SCAN by under 1% on average. No larger cell was tried, and no second code has repeated a film.", "lab_check": "Against seven measured couplings of Zn, Ga and O in crystalline oxides and hydroxides, r²SCAN's median miss was 20%, which misses our bar of 15%, LAK's 20% and HSE06's 18%. r²SCAN's were 20 to 26% too small at three Ga, 43% at the one Zn, and up to 17% too large at three O. With semicore potentials, which we tried afterwards, its median miss was 18%. We found none at In or H, or in a film.", "series": "Quadrupole couplings: single H atoms in oxygen vacancies in amorphous In–Ga–Zn oxide (In:Ga:Zn = 1:2:1)", "cell": {"name": "cell 4, site 139", "atoms_with_no_defect": "In18 Ga36 Zn18 O99", "side_Å": 12.97, "film's_density_g/cm³": 5.66}, "charge": "+1", "hydrogen_is": "H on metal", "metals_about_the_vacant_site_in_the_perfect_film": "Ga3", "atoms_within_4_Å_of_the_defect_or_described_below,_by_their_numbers_in_this_cell,_xyz_in_Å": "the vacant site: -0.14 0.25 -0.05; H 170: 0.00 0.00 0.00; Ga 29: -0.66 -0.75 1.18; O 152: 0.59 0.71 -2.56; Ga 30: -1.22 0.38 -2.50; O 76: -2.35 1.34 -1.46; O 146: -1.30 -2.49 0.44; O 164: -2.54 -0.28 1.51; O 94: 0.15 3.04 -0.89; O 102: 0.36 -1.19 2.66; O 134: -0.94 1.20 2.70; Zn 57: -3.27 1.00 0.13; Ga 45: 1.81 2.89 -0.05; O 129: -1.38 -1.43 -2.69; Zn 71: 1.96 -0.60 -2.67; O 109: 3.05 1.58 0.52; Ga 42: 0.80 2.56 -2.57; O 108: 1.14 3.30 1.62; Ga 25: -0.34 2.95 2.70; In 10: -1.68 -3.15 -1.53; Zn 70: 0.31 0.36 3.97", "nuclei": [{"nucleus": "²H of atom 170", "is": "an H on metal", "neighbours_(and_how_many_O_each_metal_has)": "Ga at 1.55 Å (3 O); nearest O at 2.72 and 2.84 Å", "C_Q_MHz": {"r²SCAN": 0.077, "LAK": 0.081, "HSE06": 0.078}, "η": {"r²SCAN": 0.04, "LAK": 0.04, "HSE06": 0.04}}, {"nucleus": "¹⁷O of atom 152", "is": "the most changed O within 4 Å", "neighbours_(and_how_many_O_each_metal_has)": "Ga at 1.84 Å (4 O), Ga at 1.86 Å (4 O), Zn at 1.90 Å (4 O)", "from_the_defect_Å": 2.65, "in_the_perfect_film": "Ga at 1.85 Å (5 O), Ga at 1.86 Å (4 O), Zn at 1.90 Å (4 O)", "moved_from_there_Å": 0.17, "in_the_perfect_film_in_r²SCAN": {"C_Q_MHz": 5.57, "η": 0.42}, "C_Q_MHz": {"r²SCAN": 5.8, "LAK": 5.4, "HSE06": 5.99}, "η": {"r²SCAN": 0.36, "LAK": 0.38, "HSE06": 0.34}}, {"nucleus": "⁷¹Ga of atom 29", "is": "the nearest metal to an H on metal", "neighbours": "O at 1.85, 1.96 and 1.99 Å; H at 1.55 Å; nearest metal Zn at 3.15 Å", "from_the_defect_Å": 1.55, "in_the_perfect_film": "O at 1.82, 1.83, 1.91 and 1.94 Å; nearest metal Zn at 3.16 Å", "moved_from_there_Å": 0.14, "in_the_perfect_film_in_r²SCAN": {"C_Q_MHz": 17.7, "η": 0.37}, "C_Q_MHz": {"r²SCAN": -29.9, "LAK": -29.7, "HSE06": -30.6}, "η": {"r²SCAN": 0.88, "LAK": 0.89, "HSE06": 0.88}}], "other_atoms_within_4_Å": {"columns": "the atom (and its neighbours), its distance from the defect in Å, C_Q in MHz in the perfect film in r²SCAN, the same here in r²SCAN, LAK and HSE06, and η here in r²SCAN", "rows": ["Ga 30 (4 O, was 5 O) 2.68 -25.0 -14.5 -14.5 -15.2 0.52", "O 76 (GaZn2) 2.84 4.03 4.31 4.04 4.46 0.72", "O 146 (In2GaZn) 2.84 -3.08 2.58 2.34 2.67 0.91", "O 164 (InGa2Zn) 2.91 -2.71 -2.47 -2.44 -2.52 0.35", "O 94 (Ga3) 2.93 6.04 4.98 4.67 5.15 0.73", "O 102 (Ga2Zn) 2.94 -5.50 -5.14 -4.83 -5.38 0.74", "O 134 (Ga2Zn) 3.02 3.16 -2.75 -2.60 -2.89 0.93", "Zn 57 (4 O) 3.23 25.5 25.1 25.5 25.6 0.64", "Ga 45 (5 O, was 4 O) 3.28 24.4 22.1 22.2 23.0 0.22", "O 129 (InGa2) 3.34 4.37 4.72 4.35 4.96 0.17", "Zn 71 (4 O) 3.37 -24.0 -26.5 -26.7 -28.0 0.14", "O 109 (Ga2Zn) 3.47 5.90 5.09 4.75 5.27 0.54", "Ga 42 (4 O) 3.54 -21.9 -21.7 -21.8 -22.8 0.24", "O 108 (InGa2) 3.70 5.28 5.73 5.44 5.88 0.77", "Ga 25 (5 O, was 4 O) 3.86 -17.8 13.7 14.0 14.1 0.88", "In 10 (5 O, was 6 O) 3.88 205 182 180 191 0.34", "Zn 70 (4 O) 3.99 36.6 37.9 38.6 38.2 0.29"]}, "run_times": ["r²SCAN ground state, with core levels and field gradients, in VASP, 2 runs (171 atoms): 653 to 1,137 s each on 16 vCPUs (AMD EPYC).", "LAK ground state, with core levels and field gradients, in VASP (171 atoms): 772 s on 16 vCPUs (Intel Xeon).", "HSE06 ground state, with core levels and field gradients, in VASP (171 atoms): 2,725 s on 16 vCPUs (AMD EPYC)."]}